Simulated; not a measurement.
{"material": "amorphous Si₆₀Al₂₇B₁₃ oxide", "family": "silicate glasses and oxynitrides", "design": {"base": "Si", "second": "B", "second_percent": 13, "third": "Al", "third_percent": 27, "fourth": null, "fourth_percent": 0, "nitrogen": 0}, "nominal_atomic_percent": {"Al": 9.64, "B": 4.64, "O": 64.29, "Si": 21.43}, "method": "One cell of this glass, which learned potentials quenched from the melt and DFT then relaxed. One cell's values scatter about the glass's. Springs kept the hot anions from pairing. So fast a quench leaves more disorder than a real glass has, and the composition may really crystallise or unmix. VASP then calculated the cells in r²SCAN+rVV10 at one k-point, without spin. A learned potential proposes how the ions follow a strain or a field, and directions in which it slides are pinned. That can leave one cell's modulus a fifth too high. The moduli are Voigt's averages, an upper bound. Neighbours are counted within 1.32 times the cation's usual distance to its three nearest anions, and their means are over the cations. The mean bond length averages each kind of bond's median. The formation energy is from the elements' crystals and molecules, with no correction. The electrons' responses are plain r²SCAN's. The spectrum is of independent electrons on a finer mesh, with the empty bands raised by HSE06's shift. Tauc's line is fitted where α is 30,000 to 200,000 per cm, and no gap is given where it ends well below the cells' lowest transitions. The index is at 633 nm, from ε∞ in a finite field, with that spectrum's dispersion.", "check_against_measurements": {"summary": "Against measurements on dense films and bulk glasses of oxides and oxynitrides, this method's mean error, and its root-mean-square error in a change, were: density 1% low and 5% (45 cases); Young's modulus 18% low and 21% (29 cases); index 1% high and 3% (34 cases); dielectric constant κ 3% low and 37% (76 cases); Tauc gap 13% low and 23% (31 cases, and 1 with no value). Over amorphous materials of all sorts, they were 1% high and 2% for 50 bond lengths, and 1% high and 13% for 53 coordination numbers. No formation energy or thermal conductivity was compared.", "properties": {"density": {"bar": "met", "least_change_taken_as_resolved": "12%"}, "Young's modulus": {"bar": "missed, with an error in a change of 21% (23% among films), against a bar of 11% and 64% for predicting no change", "least_change_taken_as_resolved": "26%"}, "refractive index": {"bar": "missed, with an error in a change of 4.1% among films, against a bar of 3.5% and 19% for predicting no change", "least_change_taken_as_resolved": "7%"}, "dielectric constant κ": {"bar": "missed, with an error in a change of 37% (45% among films), against a bar of 15% and 90% for predicting no change", "least_change_taken_as_resolved": "57%"}, "Tauc gap": {"bar": "missed, with an error in a change of 23%, against a bar of 9% and 39% for predicting no change", "least_change_taken_as_resolved": "26%"}, "mean bond length": {"bar": "missed, with an error in a change of 2.7% among films, against a bar of 2% and 22% for predicting no change", "least_change_taken_as_resolved": "4%"}, "mean coordination number": {"bar": "missed, with an error in a change of 13% (15% among films), against a bar of 10% and 69% for predicting no change", "least_change_taken_as_resolved": "17%"}}}, "atoms_in_the_cell": {"Al": 9, "B": 5, "O": 63, "Si": 21}, "density_g_per_cm3": 2.494, "youngs_modulus_gpa": 80.496, "mean_coordination": 3.886, "mean_bond_length_angstrom": 1.628, "formation_energy_ev_per_atom": -2.95, "static_dielectric_constant": 4.673, "refractive_index": 1.535, "tauc_gap_ev": 7.053, "bulk_modulus_gpa": 52.269, "shear_modulus_gpa": 32.371, "electronic_dielectric_constant": 2.33, "hse06_gap_between_levels_at_gamma_ev": 6.297, "failures": [], "structure_from_the_learned_potential": {"cubic_cell_side_angstrom": 10.819, "positions_angstrom": {"Al": [[9.35, 10.561, 2.394], [7.734, 8.683, 1.694], [5.879, 2.934, 5.691], [9.556, 0.343, 6.43], [0.845, 2.025, 10.53], [4.119, 4.756, 4.938], [8.395, 8.536, 4.795], [2.537, 10.277, 0.227], [7.475, 9.76, 7.568]], "B": [[3.979, 8.809, 9.482], [9.12, 2.805, 5.057], [5.561, 2.005, 3.027], [2.857, 4.557, 2.395], [0.964, 2.047, 7.746]], "O": [[3.565, 9.718, 1.43], [8.93, 1.515, 5.334], [1.298, 5.995, 9.776], [8.374, 9.739, 6.05], [5.015, 8.364, 8.822], [4.906, 7.442, 1.659], [7.995, 5.168, 6.806], [1.665, 2.087, 6.557], [10.348, 5.59, 7.889], [0.262, 3.396, 0.5], [3.809, 10.221, 9.529], [5.905, 6.443, 7.417], [4.154, 2.991, 0.193], [9.597, 5.318, 10.358], [0.56, 7.696, 1.374], [2.393, 3.293, 2.097], [8.294, 9.336, 3.241], [7.492, 6.989, 1.642], [9.951, 6.136, 5.393], [5.84, 1.886, 4.346], [3.604, 8.757, 6.153], [8.226, 2.47, 9.183], [10.427, 1.633, 7.679], [9.307, 9.34, 0.944], [0.062, 10.612, 3.126], [6.474, 2.594, 2.212], [5.999, 3.923, 9.42], [4.002, 3.101, 5.787], [4.363, 1.558, 2.46], [7.568, 8.237, 8.354], [3.439, 0.469, 5.256], [3.849, 5.387, 9.959], [10.249, 7.761, 9.752], [6.357, 6.73, 10.169], [5.863, 10.391, 7.541], [8.541, 3.758, 1.329], [6.537, 2.554, 7.199], [1.493, 2.335, 8.932], [3.044, 8.025, 10.096], [8.697, 1.266, 2.169], [4.627, 9.298, 3.726], [3.469, 6.19, 5.494], [7.317, 7.201, 5.2], [8.538, 3.338, 3.919], [9.85, 3.621, 5.937], [6.258, 9.586, 1.516], [2.022, 9.365, 4.206], [1.286, 7.465, 6.224], [3.015, 6.766, 7.93], [5.634, 5.008, 1.024], [3.85, 1.272, 7.695], [8.701, 0.1, 8.144], [10.323, 8.455, 4.574], [2.295, 5.629, 1.733], [3.856, 4.654, 3.277], [0.257, 10.548, 5.857], [5.895, 4.769, 5.361], [10.222, 1.07, 10.256], [5.82, 1.311, 9.439], [2.299, 1.222, 0.577], [0.942, 9.766, 10.702], [10.445, 5.373, 2.051], [1.154, 6.6, 3.738]], "Si": [[6.648, 2.586, 8.797], [6.787, 5.993, 6.128], [0.336, 7.092, 5.001], [10.683, 8.644, 0.242], [10.543, 6.182, 9.397], [3.211, 1.708, 6.28], [9.922, 4.411, 0.85], [2.897, 7.311, 6.437], [8.082, 2.703, 2.456], [4.843, 9.039, 2.094], [9.573, 5.08, 6.555], [6.284, 7.365, 8.706], [4.926, 4.326, 10.558], [3.491, 9.709, 4.816], [6.099, 6.554, 0.968], [0.516, 9.872, 4.449], [3.373, 2.24, 1.384], [0.905, 6.331, 2.162], [4.892, 0.37, 8.51], [9.363, 1.347, 8.971], [2.792, 6.484, 9.481]]}}, "structure_relaxed_by_dft": {"cubic_cell_side_angstrom": 10.804, "positions_angstrom": {"Al": [[9.351, 10.56, 2.375], [7.733, 8.675, 1.686], [5.872, 2.928, 5.683], [9.545, 0.344, 6.419], [0.837, 2.009, 10.527], [4.113, 4.746, 4.932], [8.391, 8.527, 4.778], [2.548, 10.265, 0.213], [7.464, 9.739, 7.546]], "B": [[3.979, 8.786, 9.481], [9.103, 2.802, 5.042], [5.547, 1.983, 3.031], [2.84, 4.543, 2.398], [0.96, 2.045, 7.737]], "O": [[3.563, 9.705, 1.426], [8.905, 1.515, 5.33], [1.293, 5.977, 9.775], [8.372, 9.725, 6.034], [5.017, 8.348, 8.821], [4.907, 7.427, 1.669], [7.986, 5.166, 6.789], [1.657, 2.1, 6.546], [10.338, 5.575, 7.877], [0.244, 3.391, 0.485], [3.803, 10.207, 9.517], [5.889, 6.425, 7.405], [4.134, 2.988, 0.224], [9.571, 5.335, 10.346], [0.56, 7.686, 1.353], [2.361, 3.272, 2.121], [8.294, 9.338, 3.227], [7.5, 6.977, 1.651], [9.939, 6.146, 5.386], [5.842, 1.868, 4.349], [3.614, 8.741, 6.147], [8.22, 2.472, 9.175], [10.405, 1.628, 7.668], [9.301, 9.333, 0.932], [0.08, 10.618, 3.103], [6.451, 2.581, 2.208], [5.99, 3.914, 9.424], [3.998, 3.098, 5.774], [4.342, 1.534, 2.472], [7.566, 8.218, 8.337], [3.435, 0.469, 5.252], [3.847, 5.373, 9.955], [10.244, 7.766, 9.71], [6.36, 6.713, 10.161], [5.853, 10.371, 7.523], [8.509, 3.767, 1.318], [6.519, 2.556, 7.195], [1.483, 2.319, 8.93], [3.05, 8.005, 10.108], [8.689, 1.276, 2.159], [4.64, 9.291, 3.724], [3.453, 6.167, 5.502], [7.3, 7.201, 5.184], [8.514, 3.346, 3.908], [9.846, 3.621, 5.917], [6.255, 9.571, 1.498], [2.03, 9.348, 4.197], [1.285, 7.47, 6.218], [3.004, 6.769, 7.936], [5.631, 4.997, 1.041], [3.837, 1.273, 7.689], [8.677, 0.099, 8.131], [10.313, 8.461, 4.555], [2.287, 5.612, 1.715], [3.845, 4.646, 3.273], [0.265, 10.548, 5.842], [5.889, 4.758, 5.347], [10.202, 1.045, 10.25], [5.816, 1.302, 9.434], [2.286, 1.213, 0.585], [0.955, 9.758, 10.667], [10.428, 5.366, 2.05], [1.157, 6.601, 3.725]], "Si": [[6.64, 2.584, 8.794], [6.774, 5.984, 6.11], [0.341, 7.099, 4.989], [10.675, 8.643, 0.223], [10.53, 6.179, 9.378], [3.202, 1.711, 6.27], [9.894, 4.413, 0.844], [2.894, 7.302, 6.439], [8.058, 2.709, 2.445], [4.84, 9.028, 2.091], [9.565, 5.077, 6.539], [6.279, 7.346, 8.695], [4.917, 4.314, 10.564], [3.498, 9.695, 4.812], [6.104, 6.54, 0.976], [0.527, 9.875, 4.431], [3.348, 2.225, 1.404], [0.905, 6.327, 2.151], [4.883, 0.367, 8.496], [9.346, 1.338, 8.963], [2.789, 6.469, 9.486]]}}, "run_times": ["melt and quench on the learned potential PET-MAD-S 1.6, 6 runs (98 atoms): 4,303 to 10,274 s each on 4 vCPUs (AMD EPYC, Intel Xeon).", "r²SCAN+rVV10 relaxation in VASP, 6 runs (98 atoms): 198 to 722 s each on 16 vCPUs (AMD EPYC, Intel Xeon).", "r²SCAN response to a field in VASP, 3 runs (98 atoms): 831 to 1,551 s each on 16 vCPUs (AMD EPYC, Intel Xeon).", "r²SCAN+rVV10 force constants in VASP, 3 runs (98 atoms): 342 to 700 s each on 16 vCPUs (AMD EPYC, Intel Xeon).", "r²SCAN+rVV10 elastic constants in VASP, 5 runs (98 atoms): 583 to 1,071 s each on 16 vCPUs (AMD EPYC, Intel Xeon).", "HSE06 levels in VASP, 3 runs (98 atoms): 135 to 148 s each on 16 vCPUs (AMD EPYC).", "r²SCAN optical spectrum in VASP, 3 runs (98 atoms): 440 to 607 s each on 16 vCPUs (AMD EPYC, Intel Xeon).", "r²SCAN response to a field in VASP (again, by damped steps, as the Born charges had missed their sum rule) (98 atoms): 1,138 s on 16 vCPUs (Intel Xeon)."]}